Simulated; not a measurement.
{"formula": "CePtSbH", "space_group": "P3m1", "property": "magnetic ground state among collinear orders", "method": {"name": "r²SCAN", "program": "dft", "known_error": "On compounds of Ce, Yb and the actinides in our tests, it told rightly whether a magnet has a net moment or is an antiferromagnet in 29 of 41, and gave moments to 30 of 43 that have no magnetic order. Its competing phases and elements may have used any of our builds. Put on one zero, their energies agreed within 0.13 meV per atom in nine of ten, but about one magnetic run in fifty ended in another state."}, "notes": ["The moments are spins alone, and a site's is that within a sphere whose radius is about 0.4 of its atom's shortest bond.", "The values with spin–orbit coupling rest on a further run, with no atom moved and the spins started along c. All the others leave it out. A small change in Ce's spin doesn't show that the coupling matters little.", "r²SCAN leaves the 4f electron of trivalent Ce at the Fermi level, which can make an insulator a metal. A partly filled 4f shell has several states in r²SCAN, and a calculation can end in one that is up to 0.1 eV per atom above the lowest.", "r²SCAN can give a metal moments that are too large, or that the real one lacks, and can choose the wrong order.", "The moment on Ce is the spin alone, without the orbital moment, which opposes the spin and is usually larger."], "caution": "Some of these results are doubtful; see the notes after them.", "values": {"magnetic_order": "antiferromagnetic", "kind_of_order_is_decided_in_this_method": true, "net_moment_μB_per_formula_unit": 0.0, "site_moments_μB": {"Ce": [0.95, -0.95]}, "with_spin_orbit": {"sizes_of_spin_moments_μB": {"Ce": 0.93}}, "without_it_on_the_same_k_points": {"sizes_of_spin_moments_μB": {"Ce": 0.93}}, "list_of_orders": [{"order": "the ground state's order (spins opposed in none of the Ce–Ce pairs at 4.19 Å and 2/3 at 4.57 Å)", "energy_meV_per_magnetic_atom": -34}, {"order": "spins opposed in all of the Ce–Ce pairs at 4.19 Å and 2/3 at 4.57 Å", "energy_meV_per_magnetic_atom": -31}, {"order": "spins opposed in all of the Ce–Ce pairs at 4.19 Å and none at 4.57 Å", "energy_meV_per_magnetic_atom": -26}, {"order": "parallel spins", "energy_meV_per_magnetic_atom": 0}]}, "structure": {"cell": {"a": 4.566, "c": 4.2}, "sites": [["Ce", "1a", 0, 0, 0], ["Pt", "1b", "1/3", "2/3", 0.4321], ["Sb", "1c", "2/3", "1/3", 0.5269], ["H", "1b", "1/3", "2/3", 0.0277]], "relaxed_in": "r²SCAN", "starting_structure": "a calculated one from the Alexandria database"}, "ground_state": {"method": "r²SCAN", "program": "dft", "energy_above_hull_meV_per_atom": 0}, "notes_on_the_results": {"notes": ["By their coarse meshes of k-points, the list's energies can be several meV off.", "Spins are parallel out to 4.20 Å, and opposed in 2/3 of the Ce–Ce pairs at 4.57 Å and in 2/3 at 6.20 Å. The spins form alternating (100) layers, 4.0 Å apart.", "This is the lowest state found from five collinear starts. The list's distances and energies, per Ce, are from rougher runs with fewer k-points, on the structure relaxed from parallel spins. With the two compared states relaxed and with the full k-points, this state lies 35 meV per Ce below parallel spins. The list leaves out the state without moments, which lies at +265."]}}